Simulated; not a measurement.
{"formula": "KNa2BO3", "space_group": "Pmmn", "property": "point defect", "of": {"defect": "interstitial H"}, "method": {"name": "HSE06 supercell at one k-point, with the atoms held where r²SCAN left them after a search in PBEsol, and corrected for its size", "program": "VASP 6.6.1, with our DFT code for the band gap and the permittivities, and pydefect 0.10.1 for the correction", "known_error": "Hydrogen's levels were 0.09 eV from measured ones on average in eight semiconductors, though in wide gaps it came out deep where a shallow state is also seen."}, "notes": ["Charges from +1 to −1 were calculated, in a supercell of 56 atoms whose images lie 9.9 Å apart. There, at one mean-value k-point, away from Γ, VASP relaxed eleven defect structures with PBEsol, and then, with r²SCAN, the best at each charge that the defect held. A relaxation stops, often at its first step in the second functional, once it is predicted to gain under 4 meV more in the first or 8 meV in the second, and that gain is counted. One that runs out of steps may have up to 50 meV left. The size correction (after Kumagai and Oba) uses a static permittivity of 6.1 to 6.6 by axis.", "Only its likeliest places were calculated, so a lower one may have been missed. Only the nearest neighbours are listed, so longer bonds may be left out.", "The remaining notes are on the crystal's structure and ground state.", "The gap in r²SCAN is typically 20 to 30% too narrow, by our tests."], "caution": "Some of these results are doubtful; see the notes after them.", "structure": {"origin_choice": 2, "cell": {"a": 5.581, "b": 5.983, "c": 5.55}, "sites": [["K", "2a", 0.25, 0.25, 0.0779], ["Na", "4e", 0.25, 0.5208, 0.6255], ["B", "2b", 0.25, 0.75, 0.2041], ["O", "2b", 0.25, 0.75, 0.9558], ["O", "4f", 0.5371, 0.25, 0.6648]], "relaxed_in": "r²SCAN", "starting_structure": "a measured one from the Crystallography Open Database"}, "values": {"host_band_gap_eV": 4.68, "stable_charges": [1, -1], "transition_levels": [{"charges": "+1/-1", "above_valence_band_eV": 3.09, "below_conduction_band_eV": 1.58}]}, "ground_state": {"method": "r²SCAN", "program": "our DFT code", "energy_above_hull_meV_per_atom": 0, "magnetic_order": "none"}, "notes_on_the_results": {"notes": ["VASP then ran HSE06 on three of the defect's structures and on the perfect cell, with the atoms held. Those are the states that were stable in r²SCAN or might become so, and the hybrid hasn't tested any other charge. The valence-band top is the perfect cell's highest level, moved by r²SCAN's step from its k-point to the true top, and the gap of 4.7 eV is HSE06's by our DFT code.", "As the Fermi level rises through the gap, the defect's charge goes from +1 to −1. (+1/−1) lies 3.09 eV above the valence-band top and 1.58 eV below the conduction-band bottom. It takes more than one electron at once (negative U), and there the charge 0 lies 0.89 eV higher.", "Counting from the valence-band top, the study from r²SCAN's energies, in the same gap, has (+1/−1) at 3.01 eV.", "At a charge of +1, it has 1 O at 0.98 Å. At a charge of −1, it has 4 Na at 2.04 to 2.29 Å and 1 K at 2.40 Å, and one O atom has moved 1.5 Å away from it.", "HSE06 often makes so wide a gap too narrow, by a few tenths of an eV or, in the widest, by over 2 eV, so levels may lie further from one edge or both than is given, and one just inside the true gap may be missed."]}, "run_times": {"this_property": ["Our DFT code, r²SCAN single point (14 atoms, 54 k-points): 7 s on 4 vCPUs (AMD EPYC).", "Our DFT code, HSE06 single point (14 atoms, 36 k-points): 19 s on 16 vCPUs (AMD EPYC).", "Our DFT code, r²SCAN single point with band energies (14 atoms, 108 k-points, bands at 4 k-points): 9 s on 4 vCPUs (AMD EPYC).", "Our DFT code, r²SCAN DFPT Γ-point phonons, permittivity and Born charges with their ground state (14 atoms, 54 k-points, further k-points of its own for the field's response): 24 s on 16 vCPUs (AMD EPYC).", "pydefect, finite-size charge corrections, 13 runs: 2 s each on 4 vCPUs (AMD EPYC), summing to 26 s.", "Its runs, timed or not, include those on the perfect crystal, and the semilocal search for the defect's structures."]}}